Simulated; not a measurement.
{"formula": "Tl3Mg2SbTe6", "space_group": "C2/m", "property": "Bader charges", "method": {"name": "r²SCAN+rVV10, with Bader's analysis of the density", "program": "our DFT code", "known_error": "In our tests on over 100 crystals, our DFT code's and VASP's mean charges of an element differed by 0.01 e in the median, and by about 0.3 e at most, in perchlorates, where our DFT code's match a calculation with all the electrons."}, "notes": ["A Bader charge is not an oxidation state: in a salt it's usually smaller, and in an alloy it also counts how the atoms share the space.", "Our own script averages the atoms' charges, and gives any maximum of the density on a bond between two like atoms of a non-metal or metalloid to those atoms.", "Electrons between the atoms, as in an electride, count as an atom's unless the density has a maximum there.", "The values leave out spin–orbit coupling."], "structure": {"cell": {"a": 7.528, "b": 13.059, "c": 7.831, "beta": 108.43}, "sites": [["Tl", "2a", 0, 0, 0], ["Tl", "4g", 0, 0.3355, 0], ["Mg", "4h", 0, 0.168, 0.5], ["Sb", "2d", 0, 0.5, 0.5], ["Te", "4i", 0.2315, 0, 0.7211], ["Te", "8j", 0.2442, 0.3303, 0.7202]], "relaxed_in": "r²SCAN+rVV10", "starting_structure": "a calculated one from the Alexandria database"}, "values": {"mean_charges_e": {"Tl": 0.46, "Mg": 1.62, "Sb": 0.63, "Te": -0.87}, "mean_basin_volumes_Å3": {"Tl": 28.3, "Mg": 7.0, "Sb": 25.1, "Te": 40.2}}, "ground_state": {"method": "r²SCAN+rVV10", "program": "our DFT code", "energy_above_hull_meV_per_atom": 45, "magnetic_order": "none"}, "run_times": {"this_property": ["Our DFT code, r²SCAN+rVV10 single point with Bader charges (12 atoms, 294 k-points): 26 s on 16 vCPUs (Intel Xeon)."]}}